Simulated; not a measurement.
{"formula": "IrCuZn2", "space_group": "I4/mmm", "property": "plasma frequency and Fermi velocity", "method": {"name": "r²SCAN", "program": "The DFT code and BoltzTraP2 26.3.1", "known_error": "In our tests on 28 metals, its plasma frequencies missed the measured ones by 13% in the median and were mostly too high, most of all in the magnets Fe and FeSn, at 1.7 and 2.6 times the measured."}, "notes": ["BoltzTraP2 interpolated the bands from 330 irreducible k-points. The sums over the Fermi surface are at 300 K, without spin–orbit coupling. The plasma frequency is Drude's, unscreened. All electrons are taken to have one mean free path λ, which isn't calculated. Correlations that make electrons heavier are left out."], "values": {"plasma_frequency_eV": 6.55, "rms_fermi_velocity_1e5_m_per_s": 9.14, "resistivity_times_mean_free_path_1e-16_ohm_m2": 10.6, "lowest_plasma_frequency_eV": 5.58, "highest_plasma_frequency_eV": 8.14, "resistivity_times_mean_free_path_along_best_axis_1e-16_ohm_m2": 6.69, "resistivity_times_mean_free_path_along_worst_axis_1e-16_ohm_m2": 15.0}, "structure": {"cell": {"a": 3.884, "c": 6.941}, "sites": [["Ir", "2a", 0, 0, 0], ["Cu", "2b", 0, 0, 0.5], ["Zn", "4d", 0, 0.5, 0.25]], "relaxed_in": "r²SCAN", "starting_structure": "a calculated one from the Alexandria database"}, "ground_state": {"method": "r²SCAN", "program": "dft", "energy_above_hull_meV_per_atom": 22, "magnetic_order": "none"}, "notes_on_the_results": {"notes": ["The plasma frequency is 5.58 eV in the ab plane and 8.14 along c, with a root mean square of 6.55. On their own k-mesh, these sums have 0.26 states per eV and atom at the Fermi level.", "The resistivity times λ is 15.0 × 10⁻¹⁶ Ω m² in the ab plane and 6.69 along c, with a harmonic mean of 10.6.", "The remaining notes are on the crystal's structure and ground state.", "The crystal lies 22 meV per atom above another structure of this formula, one from Alexandria in space group P4/mmm."]}, "run_times": {"this_property": ["r²SCAN single point with band energies, 3 runs (4 atoms, 800 k-points): from 10 s (bands at 163 k-points) to 15 s (bands at 320 k-points) on 4 vCPUs (Intel Xeon), summing to 39 s.", "BoltzTraP2, band interpolation and Boltzmann transport, 2 runs (4 atoms, 4 bands): 10 s (330 irreducible k-points) and 11 s (163 irreducible k-points) on 4 vCPUs (AMD EPYC).", "Together these used 4.0 vCPU-minutes."]}}